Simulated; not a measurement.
{"formula": "CrZn2Al8", "space_group": "C2/m", "property": "electric field gradients and quadrupole couplings", "method": {"name": "r²SCAN", "program": "dft", "known_error": "In our tests on 74 crystals, none a known magnet or with a U, 83 quadrupole couplings lay typically 10% from the measured ones, but small ones can be far off, and in four salts with nearly degenerate d orbitals Fe's Mössbauer splittings were mostly 1.6 to 3 times too large."}, "notes": ["The gradients are for atoms at rest. Vzz is the tensor's principal value of largest size. A coupling is the size of eQVzz/h, for the isotope's tabulated quadrupole moment Q (Stone, IAEA, INDC(NDS)-0833, 2021). A site's number counts its element's sites in the structure's order.", "The gradients are those of the magnetic state, whose order, uneven filling of the orbitals or slight distortion can give a site a gradient or an asymmetry that the structure's symmetry forbids. Where it makes a site's atoms differ, the largest is given. An NQR line leaves out the hyperfine field of that order, which would split it.", "The remaining notes are on the crystal's structure and ground state.", "r²SCAN puts the magnetic metals Cr, Fe and Co too low in energy beside many of their compounds, so one that has been made can seem unstable, most of all where that element is among its competing phases.", "r²SCAN can give a metal moments that are too large, or that the real one lacks, and can choose the wrong order."], "caution": "Some of these results are doubtful; see the notes after them.", "values": {"sites": {"Cr": {"Vzz_1e21_V_per_m2": -0.84, "asymmetry": 0.68, "isotope": "53Cr", "quadrupole_coupling_size_MHz": 3.04, "highest_NQR_line_MHz": 1.64}, "Zn": {"Vzz_1e21_V_per_m2": -0.72, "asymmetry": 0.75, "isotope": "67Zn", "quadrupole_coupling_size_MHz": 2.12, "highest_NQR_line_MHz": 0.586}, "Al1": {"Vzz_1e21_V_per_m2": -1.06, "asymmetry": 0.72, "Vzz_axis": "along its bonds to Al and Cr", "isotope": "27Al", "quadrupole_coupling_size_MHz": 3.77, "highest_NQR_line_MHz": 1.05}, "Al2": {"Vzz_1e21_V_per_m2": -1.81, "asymmetry": 0.83, "Vzz_axis": "along its bonds to Al and Cr", "isotope": "27Al", "quadrupole_coupling_size_MHz": 6.43, "highest_NQR_line_MHz": 1.75}, "Al3": {"Vzz_1e21_V_per_m2": 0.64, "asymmetry": 0.59, "Vzz_axis": "along its bonds to Al and Zn", "isotope": "27Al", "quadrupole_coupling_size_MHz": 2.27, "highest_NQR_line_MHz": 0.643}, "Al4": {"Vzz_1e21_V_per_m2": 0.86, "asymmetry": 0.16, "Vzz_axis": "at 32° to its shortest bond (to Zn)", "isotope": "27Al", "quadrupole_coupling_size_MHz": 3.05, "highest_NQR_line_MHz": 0.911}}}, "structure": {"cell": {"a": 14.123, "b": 3.91, "c": 6.319, "beta": 104.3}, "sites": [["Cr", "2a", 0, 0, 0], ["Zn", "4i", 0.279, 0, 0.3779], ["Al", "4i", 0.0915, 0, 0.438], ["Al", "4i", 0.1801, 0, 0.9039], ["Al", "4i", 0.3643, 0, 0.8293], ["Al", "4i", 0.4562, 0, 0.2722]], "relaxed_in": "r²SCAN", "starting_structure": "a calculated one from the Alexandria database"}, "ground_state": {"method": "r²SCAN", "program": "dft", "energy_above_hull_meV_per_atom": 56, "magnetic_order": "ferromagnetic", "kind_of_order_is_decided_in_this_method": false}, "notes_on_the_results": {"notes": ["By Löwdin's projections, Al1's p orbital along the axis of Vzz holds 0.84 electrons, and the two across it 0.77 each on average; Al2's p orbital along the axis of Vzz holds 0.81 electrons, and the two across it 0.75 each on average; Al4's p orbital along the axis of Vzz holds 0.72 electrons, and the two across it 0.75 each on average. These counts move charge from anions to cations, so they compare only between sites with like neighbours, and to about 0.03 electron. In our tests an imbalance of under 0.2 electron followed the gradient poorly.", "At Cr and Zn, a coarser mesh of k-points may change the gradient by up to a quarter, or by 0.04 × 10²¹ V/m² where it is small.", "Where the asymmetry is near 1, Vzz's sign and axis say little.", "The remaining notes are on the crystal's structure and ground state.", "The magnetic order is undecided, since the lowest states are too close to rank with confidence."]}, "run_times": {"this_property": ["r²SCAN single point with electric field gradients, 2 runs (11 atoms, spin-polarised): 24 s (600 k-points) and 67 s (1,152 k-points) on 16 vCPUs (Intel Xeon).", "r²SCAN single point (11 atoms, 588 k-points, spin-polarised): 64 s on 16 vCPUs (Intel Xeon).", "Together these used 41 vCPU-minutes."]}}